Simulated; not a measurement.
{"formula": "WO3", "space_group": "Pbcm", "property": "spin–orbit splittings at the band edges", "method": {"name": "r²SCAN with spin–orbit coupling", "program": "dft", "known_error": "In our tests on 11 semiconductors with no atom heavier than tellurium, r²SCAN's split-off energies were typically 5% under the measured ones (in Carrier and Wei, arXiv:cond-mat/0403409), while its gaps are usually too narrow, and its spin splittings have had only one test against measurement (Sakano et al., arXiv:1205.3005)."}, "notes": ["The bands, and so the gap, were made self-consistent with spin–orbit coupling, with no atom moved.", "The crystal has an inversion, which with time reversal keeps every level twofold, so no band's spins are split.", "Coordinates of k are in the reciprocal axes of the conventional cell.", "The remaining notes are on the crystal's structure and ground state.", "The gap in r²SCAN is typically 20 to 30% too narrow, by our tests."], "structure": {"cell": {"a": 3.907, "b": 7.673, "c": 7.45}, "sites": [["W", "4d", 0.0608, 0.0298, 0.25], ["O", "4a", 0, 0, 0], ["O", "4d", 0.0076, 0.2598, 0.25], ["O", "4d", 0.4906, 0.5132, 0.25]], "relaxed_in": "r²SCAN", "starting_structure": "a calculated one from the Materials Project"}, "values": {"r²SCAN_gap_without_the_coupling_eV": 1.7, "r²SCAN_gap_with_the_coupling_eV": 1.61, "valence_top_at": "zone-boundary point k = (0.5, 0, 0)", "conduction_bottom_at": "Γ", "valence_spin_splitting_meV": 0, "valence_spin_splitting_coefficient_α_eV_Å": 0, "conduction_spin_splitting_meV": 0, "conduction_spin_splitting_coefficient_α_eV_Å": 0}, "measured": ["Measured on WO3 (P21/c): band gap 2.7 eV (indirect).", "Measured on WO3 (phase not stated): band gap 2.8 eV (orthorhombic).", "Measured on WO3 (P21/c): band gap 2.72 eV."], "ground_state": {"method": "r²SCAN", "program": "dft", "energy_above_hull_meV_per_atom": 0, "magnetic_order": "none"}, "notes_on_the_results": {"notes": ["Without the coupling, the conduction edge at Γ has three levels within 361 meV. With it, the second pair of levels there lies 294 meV higher than the first, and the third 460 meV higher. The closest fit to one threefold level has a split-off energy of 252 meV. That doesn't count as a value, since levels so far apart may be unrelated, and fit by chance.", "Without the coupling, the valence edge isn't a threefold level that lies clear of the other bands, so it gets no split-off energy."]}, "run_times": {"this_property": ["r²SCAN+SOC single point with band energies (16 atoms, 54 k-points, with a search for the band edges over many further k-points): 10 s on 16 vCPUs (AMD EPYC)."]}}